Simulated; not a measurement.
{"material": "amorphous SiO₂/largely crystalline HfO₂ with an oxide layer of 50% Pr and 50% Zr", "family": "dipole layers between amorphous silica and largely crystalline hafnia", "design": {"dopant": "Zr", "codopant": "Pr", "share": 50}, "added_cations_1e14_per_cm2": {"Pr": 3.63, "Zr": 3.63}, "method": "Learned potentials made this structure. NEP89 quenched the two films, and PET-MAD relaxed them, and then, with every mass set to 25 u, melted the middle of the stack at 5000 K, held it at 3200 K for 4.5 ps, cooled it to 1400 K in 9 ps and then to 100 K, and relaxed it. r²SCAN in our DFT code at 500 eV (PAW, Γ point, dipole correction) then relaxed it for up to 12 steps, towards 0.12 eV/Å. Atoms tagged 0 stayed where the potentials put them, and those tagged 2 moved as one body. The undoped stacks' and crystalline oxides' values were calculated beforehand in our DFT code, with the same PAW files. A threshold shift is the vacuum step of a blank, which is the same stack with a layer of HfO₂, less this stack's. The learned potential is poor for open 4f shells, so it melted La in place of Pr, and only the DFT relaxation tells the two apart. There Pr is trivalent, with its 4f electrons held in the core, so their levels are left out of the gap.", "check_against_measurements": "This method missed its check: for six elements, differences between mean shifts were 0.32 V off, where 0.25 was allowed and predicting no change gives 0.44. That supports a large change's direction, and not its size. The other quantities are unchecked. No measured shift was compared for Pr. No measured shift was compared for Zr.", "limits": "There is no silicon channel, gate metal or fixed charge, and the layer was put at the interface by hand. The potentials have no explicit long-range electrostatics. PET-MAD's energies favour large dipoles more than r²SCAN's do, so it probably exaggerates differences between layers. The slab's free faces can set its gap. The melt's height is fixed by an assumed volume for each oxide, which the added thickness mostly repeats.", "note": "This is one small glass. Its step scatters from glass to glass by 0.6 to 1.2 V, depending on the layer, so only the mean of many is a prediction. A state's shares are as our DFT code divides it among the atoms, and another division would give other shares.", "caution": "Some of these results are doubtful; see the notes after them.", "zero_of_the_shifts": "The blank only adds HfO₂ to HfO₂, which should shift nothing, yet its vacuum step lies 0.26 ± 0.05 V from that of the stack with no layer, for an unknown cause. So the zero of these shifts is unsure by about that much, and those from the blank were mostly more negative than the measured ones.", "threshold_shift_of_all_cells_V": {"mean": -0.477, "standard_error": 0.066, "cells": 127, "mean_from_the_stack_with_no_layer": -0.214}, "r2SCAN": {"vacuum_step_hafnia_less_silica_eV": -0.796, "slab_gap_eV": 4.139, "highest_filled_state_shares": {"Si": 0.0, "O": 0.96, "Hf": 0.04, "Pr": 0.0, "Zr": 0.0}, "lowest_empty_state_shares": {"Si": 0.01, "O": 0.37, "Hf": 0.22, "Pr": 0.06, "Zr": 0.35}, "threshold_shift_V": -1.606, "largest_force_left_eV_per_angstrom": 0.091, "dopants": {"Pr": {"effective_coordination_number": 5.65, "oxygen_bond_angstrom": 2.441, "share_of_its_oxygens_on_Si": 0.6, "share_of_its_oxygens_on_Hf": 0.55}, "Zr": {"effective_coordination_number": 4.74, "oxygen_bond_angstrom": 2.068, "share_of_its_oxygens_on_Si": 0.3, "share_of_its_oxygens_on_Hf": 0.75}}, "Si_O_Si_bridges": 39, "oxygens_on_one_Si": 18, "O_O_bonds": 0}, "structure_from_the_learned_potentials": {"cell_angstrom": [10.5, 10.5, 29.0], "elements": "Si O O O O O Si Si Si O O Si O O O O Si O Si O O Si Si O O O Si O O Si O O Si Si O Si O Si O O Si Si Si O O O O O Si O O O O O O O O O Si O O O Si O Si O Si O O O Si O Hf Hf Hf O O O O O O O O O O O O Hf Hf Hf O O Hf Hf Hf O Hf Hf O Hf Hf O O O O O Hf O O O Hf Hf O Hf O O O Hf O Hf O O O O O O O O Hf O O O O O O Hf Hf Hf O Hf O O O O Pr Zr O Pr O O O O O O Zr Zr O O Pr O O O Pr O O Zr", "tags": "1110001011101001010110000001010001111000110010010101001010110110100101012222112221122111111211222121212111221111211122122111122222122121222111221111111111111111111111", "positions_angstrom": [[0.654, 7.745, 11.404], [8.73, 5.304, 9.777], [2.47, 2.561, 12.994], [1.648, 9.165, 5.473], [3.771, 7.743, 5.096], [7.476, 1.032, 5.736], [3.475, 3.597, 12.278], [8.667, 5.42, 8.15], [6.789, 4.261, 16.917], [10.075, 4.681, 16.747], [6.635, 3.826, 10.551], [5.131, 8.196, 5.882], [9.157, 0.074, 12.242], [7.151, 5.95, 8.03], [3.136, 3.356, 7.039], [6.393, 6.5, 10.543], [9.757, 3.975, 6.127], [2.016, 8.373, 11.941], [4.71, 3.02, 7.011], [5.813, 9.12, 10.031], [1.729, 4.271, 9.248], [0.182, 9.459, 6.089], [2.316, 7.725, 5.792], [6.136, 0.165, 7.759], [9.752, 8.157, 5.752], [8.655, 4.036, 7.316], [6.038, 0.501, 6.199], [10.023, 8.595, 10.642], [9.465, 2.635, 5.322], [1.322, 4.897, 10.684], [4.958, 1.707, 6.073], [1.26, 6.576, 5.373], [10.224, 6.617, 5.937], [5.301, 7.717, 10.664], [4.408, 4.342, 13.386], [5.574, 2.682, 10.079], [10.277, 8.326, 16.215], [5.891, 5.716, 7.041], [1.317, 1.88, 8.34], [0.708, 3.971, 6.844], [6.556, 10.379, 9.338], [7.44, 5.271, 10.8], [0.189, 0.71, 8.499], [9.818, 6.382, 7.509], [3.168, 0.346, 15.726], [0.458, 9.828, 7.665], [9.933, 0.17, 5.374], [6.226, 1.212, 10.23], [9.016, 1.282, 6.09], [0.221, 4.193, 11.624], [6.062, 6.858, 5.867], [10.469, 0.563, 10.082], [9.345, 1.273, 7.71], [4.539, 5.926, 7.932], [3.901, 7.465, 9.818], [2.402, 7.455, 7.402], [10.457, 7.203, 12.822], [9.585, 5.311, 5.199], [9.325, 10.052, 10.738], [2.751, 4.87, 11.525], [4.741, 8.423, 7.453], [4.97, 7.788, 12.252], [7.528, 10.444, 16.439], [5.104, 2.772, 8.555], [4.711, 0.524, 15.228], [5.697, 9.625, 5.376], [1.774, 3.389, 7.909], [0.959, 6.45, 10.466], [5.662, 4.224, 6.441], [5.048, 6.88, 14.935], [3.788, 7.325, 8.209], [8.12, 10.078, 9.644], [4.327, 4.514, 23.465], [7.827, 9.766, 23.483], [6.077, 1.849, 22.368], [7.827, 0.734, 22.09], [0.491, 6.647, 18.312], [4.62, 7.226, 18.161], [6.078, 8.472, 23.852], [4.328, 3.261, 21.88], [7.83, 8.515, 21.897], [9.115, 6.489, 14.878], [4.415, 2.337, 18.228], [6.075, 5.661, 23.897], [6.074, 0.415, 23.904], [6.255, 4.566, 19.698], [6.105, 1.994, 20.203], [4.442, 3.545, 19.757], [1.59, 9.411, 16.141], [4.497, 8.429, 19.745], [8.454, 1.109, 15.828], [4.327, 0.733, 22.083], [9.392, 6.625, 16.895], [0.704, 8.236, 19.63], [4.326, 9.768, 23.48], [0.826, 0.735, 22.083], [0.827, 4.515, 23.47], [8.059, 9.114, 19.795], [4.329, 8.513, 21.896], [4.037, 6.33, 16.615], [7.825, 4.513, 23.468], [2.646, 7.791, 15.795], [2.577, 0.418, 23.901], [7.524, 5.631, 17.442], [7.668, 9.119, 15.49], [5.213, 4.59, 16.754], [2.578, 7.104, 22.377], [9.573, 3.222, 23.843], [9.063, 4.664, 19.576], [0.63, 2.622, 18.086], [5.546, 0.697, 18.607], [9.441, 8.464, 14.249], [9.58, 8.474, 23.853], [7.936, 3.05, 19.768], [7.472, 3.904, 15.483], [1.263, 9.774, 18.177], [7.827, 5.989, 22.085], [9.576, 1.852, 22.372], [8.226, 7.765, 18.275], [9.578, 7.105, 22.378], [2.579, 5.662, 23.898], [5.856, 0.314, 16.464], [9.93, 9.867, 19.884], [9.382, 7.338, 20.331], [4.034, 9.987, 18.647], [2.578, 3.222, 23.835], [0.822, 3.262, 21.886], [9.578, 0.417, 23.904], [2.577, 1.851, 22.366], [7.826, 3.262, 21.883], [6.252, 7.299, 20.296], [9.577, 5.662, 23.898], [0.828, 5.986, 22.084], [2.477, 4.985, 16.837], [0.827, 8.512, 21.896], [9.474, 2.871, 15.995], [0.827, 9.768, 23.479], [6.078, 7.104, 22.376], [6.076, 3.22, 23.837], [7.664, 6.094, 19.485], [0.552, 9.826, 14.381], [7.438, 2.985, 17.77], [4.328, 5.987, 22.079], [2.577, 8.474, 23.85], [0.366, 1.434, 13.128], [0.798, 1.118, 19.424], [7.635, 10.441, 18.072], [2.889, 6.829, 13.391], [2.45, 1.715, 20.245], [9.508, 1.897, 20.216], [6.144, 9.797, 20.015], [7.92, 5.122, 12.338], [4.396, 2.787, 11.191], [7.839, 8.221, 13.062], [1.165, 4.641, 18.35], [10.032, 5.136, 13.404], [0.707, 2.112, 15.372], [4.951, 2.041, 14.738], [6.605, 3.354, 13.508], [1.356, 5.1, 14.092], [2.772, 4.574, 19.505], [9.346, 3.244, 13.973], [2.832, 3.093, 15.407], [5.16, 9.969, 14.109], [2.568, 7.713, 20.191], [6.134, 8.265, 13.934]]}, "structure_after_r2SCAN": {"cell_angstrom": [10.5, 10.5, 29.0], "elements": "Si O O O O O Si Si Si O O Si O O O O Si O Si O O Si Si O O O Si O O Si O O Si Si O Si O Si O O Si Si Si O O O O O Si O O O O O O O O O Si O O O Si O Si O Si O O O Si O Hf Hf Hf O O O O O O O O O O O O Hf Hf Hf O O Hf Hf Hf O Hf Hf O Hf Hf O O O O O Hf O O O Hf Hf O Hf O O O Hf O Hf O O O O O O O O Hf O O O O O O Hf Hf Hf O Hf O O O O Pr Zr O Pr O O O O O O Zr Zr O O Pr O O O Pr O O Zr", "tags": "1110001011101001010110000001010001111000110010010101001010110110100101012222112221122111111211222121212111221111211122122111122222122121222111221111111111111111111111", "positions_angstrom": [[0.624, 7.758, 11.214], [8.743, 5.305, 9.763], [2.472, 2.608, 12.944], [1.648, 9.165, 5.473], [3.771, 7.743, 5.096], [7.476, 1.032, 5.736], [3.47, 3.658, 12.262], [8.667, 5.42, 8.15], [6.561, 4.244, 16.593], [9.871, 4.809, 16.37], [6.678, 3.795, 10.498], [5.131, 8.196, 5.882], [9.292, -0.192, 12.247], [7.151, 5.95, 8.03], [3.136, 3.356, 7.039], [6.366, 6.466, 10.443], [9.757, 3.975, 6.127], [1.947, 8.46, 11.738], [4.71, 3.02, 7.011], [5.81, 9.092, 9.994], [1.769, 4.248, 9.246], [0.182, 9.459, 6.089], [2.316, 7.725, 5.792], [6.136, 0.165, 7.759], [9.752, 8.157, 5.752], [8.655, 4.036, 7.316], [6.038, 0.501, 6.199], [10.014, 8.548, 10.349], [9.465, 2.635, 5.322], [1.319, 4.893, 10.659], [4.958, 1.707, 6.073], [1.26, 6.576, 5.373], [10.224, 6.617, 5.937], [5.296, 7.688, 10.614], [4.399, 4.387, 13.365], [5.571, 2.679, 10.067], [10.163, 8.374, 15.897], [5.891, 5.716, 7.041], [1.317, 1.88, 8.34], [0.708, 3.971, 6.844], [6.529, 10.374, 9.339], [7.428, 5.276, 10.742], [0.189, 0.71, 8.499], [9.818, 6.382, 7.509], [3.107, 0.386, 15.459], [0.458, 9.828, 7.665], [9.933, 0.17, 5.374], [6.17, 1.193, 10.242], [9.016, 1.282, 6.09], [0.205, 4.184, 11.564], [6.062, 6.858, 5.867], [10.44, 0.576, 10.084], [9.345, 1.273, 7.71], [4.539, 5.926, 7.932], [3.88, 7.461, 9.804], [2.402, 7.455, 7.402], [10.356, 7.29, 12.611], [9.585, 5.311, 5.199], [9.339, 9.973, 10.672], [2.749, 4.918, 11.495], [4.741, 8.423, 7.453], [4.936, 7.696, 12.177], [7.406, 10.502, 16.217], [5.104, 2.772, 8.555], [4.628, 0.455, 14.892], [5.697, 9.625, 5.376], [1.774, 3.389, 7.909], [0.963, 6.428, 10.353], [5.662, 4.224, 6.441], [4.913, 6.886, 14.788], [3.788, 7.325, 8.209], [8.096, 10.122, 9.648], [3.975, 4.55, 23.15], [7.475, 9.803, 23.168], [5.725, 1.886, 22.054], [7.475, 0.771, 21.776], [0.211, 6.695, 18.03], [4.363, 7.145, 17.947], [5.727, 8.508, 23.538], [3.976, 3.297, 21.565], [7.479, 8.552, 21.583], [8.856, 6.639, 14.576], [4.053, 2.347, 17.842], [5.723, 5.697, 23.583], [5.722, 0.452, 23.59], [5.886, 4.612, 19.394], [5.714, 2.025, 19.88], [4.114, 3.55, 19.434], [1.463, 9.468, 15.928], [4.177, 8.458, 19.426], [8.396, 1.138, 15.667], [3.975, 0.77, 21.768], [9.133, 6.743, 16.565], [0.372, 8.286, 19.346], [3.975, 9.804, 23.165], [0.475, 0.771, 21.769], [0.475, 4.552, 23.156], [7.728, 9.146, 19.503], [3.978, 8.55, 21.582], [3.805, 6.32, 16.366], [7.474, 4.55, 23.154], [2.502, 7.83, 15.569], [2.225, 0.454, 23.586], [7.249, 5.64, 17.117], [7.573, 9.191, 15.25], [4.975, 4.53, 16.39], [2.227, 7.14, 22.063], [9.222, 3.258, 23.529], [8.687, 4.696, 19.275], [0.183, 2.698, 17.784], [5.243, 0.713, 18.258], [9.361, 8.646, 13.888], [9.228, 8.51, 23.539], [7.58, 3.084, 19.474], [7.377, 3.891, 15.242], [0.966, 9.855, 17.939], [7.476, 6.026, 21.77], [9.224, 1.889, 22.058], [7.918, 7.821, 17.935], [9.227, 7.141, 22.064], [2.227, 5.699, 23.583], [5.729, 0.312, 16.168], [9.596, 9.901, 19.615], [9.033, 7.376, 20.01], [3.77, 9.946, 18.2], [2.226, 3.258, 23.521], [0.471, 3.298, 21.572], [9.226, 0.453, 23.59], [2.225, 1.887, 22.052], [7.475, 3.298, 21.568], [5.952, 7.37, 19.986], [9.225, 5.698, 23.584], [0.477, 6.023, 21.769], [2.27, 4.956, 16.597], [0.476, 8.549, 21.582], [9.49, 2.861, 15.851], [0.475, 9.805, 23.164], [5.726, 7.141, 22.062], [5.724, 3.256, 23.523], [7.315, 6.134, 19.134], [0.544, 9.961, 14.202], [7.04, 2.964, 17.518], [3.977, 6.023, 21.765], [2.225, 8.511, 23.536], [0.401, 1.556, 13.003], [0.423, 1.149, 19.136], [7.41, 10.502, 17.848], [2.844, 6.95, 13.235], [2.097, 1.737, 19.917], [9.14, 1.925, 19.918], [5.797, 9.847, 19.691], [7.872, 5.155, 12.276], [4.416, 2.855, 11.181], [7.714, 8.287, 12.762], [0.88, 4.72, 18.028], [9.943, 5.205, 13.352], [0.736, 2.153, 15.242], [4.948, 1.946, 14.387], [6.547, 3.352, 13.283], [1.266, 5.318, 13.926], [2.442, 4.58, 19.242], [9.365, 3.23, 13.798], [2.978, 2.979, 15.413], [5.013, 9.829, 13.842], [2.241, 7.771, 19.875], [6.131, 8.199, 13.833]]}, "notes_on_the_results": {"known_limit": "Where our DFT code holds a lanthanide's 4f shell in the core, it uses pslibrary's PAW files with an added f projector. That projector was set by agreement with VASP, so a repeat in VASP isn't wholly independent. "}, "run_times": ["melt and quench of 2 cells with the learned potential PET-MAD, 64 runs (166 atoms): 2,256 to 5,454 s each on 4 vCPUs (AMD EPYC, Intel Xeon).", "r²SCAN relaxation in our DFT code, 128 runs (166 atoms): 138 to 1,035 s each on 16 vCPUs (AMD EPYC, Intel Xeon).", "HSE06 single point in our DFT code, 4 runs (166 atoms): 427 to 1,024 s each on 16 vCPUs (AMD EPYC, Intel Xeon)."]}